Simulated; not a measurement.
{"formula": "Er3Al2", "space_group": "P4_2/mnm", "property": "Raman spectrum", "method": {"name": "harmonic modes at Γ, from force constants by displacements in r²SCAN", "program": "Our DFT code, with our own scripts for the modes and their symmetries", "known_error": "In our tests on 8 metals, half of 23 measured Raman lines were met within 2.1%, but three were 13 to 15% off."}, "notes": ["The lines' areas aren't calculated.", "The magnetic order has less symmetry than the atoms, and the modes are averaged over its domains, so any splitting that it causes is left out.", "Scattering by magnons is left out.", "The k-points can move a metal's low modes far: in our tests a denser mesh raised one by half in one metal, and made a large imaginary one real in another.", "Our tests of these vibrations against measurement had no crystal with a partly filled 4f shell in the core.", "The remaining notes are on the crystal's structure and ground state.", "Er is calculated as trivalent, with its 4f electrons held in the core, so their moment and levels are left out. Its PAW file is pslibrary's, regenerated with an added f projector that was set by agreement with VASP."], "caution": "Some of these results are doubtful; see the notes after them.", "structure": {"cell": {"a": 8.119, "c": 7.536}, "sites": [["Er", "4d", 0, 0.5, 0.25], ["Er", "4f", 0.1515, 0.1515, 0], ["Er", "4g", 0.2986, 0.7014, 0], ["Al", "8j", 0.381, 0.381, 0.1976]], "relaxed_in": "r²SCAN", "starting_structure": "a calculated one from the Materials Project"}, "values": {"lines_allowed_by_symmetry": 20, "strongest_line_cm-1": null, "strongest_line_percent_of_area": null, "strongest_line_efficiency_1e-9_per_cm_per_sr": null, "total_efficiency_1e-9_per_cm_per_sr": null, "lines": [{"frequency_cm-1": 51, "symmetry": "B1g", "kinetic_energy_and_motion": "Er 100%"}, {"frequency_cm-1": 63, "symmetry": "Eg", "kinetic_energy_and_motion": "Er 97%"}, {"frequency_cm-1": 69, "symmetry": "B1g", "kinetic_energy_and_motion": "Er 99%"}, {"frequency_cm-1": 69, "symmetry": "Eg", "kinetic_energy_and_motion": "Er 100%"}, {"frequency_cm-1": 77, "symmetry": "A1g", "kinetic_energy_and_motion": "Er 90%"}, {"frequency_cm-1": 77, "symmetry": "B2g", "kinetic_energy_and_motion": "Er 100%"}, {"frequency_cm-1": 88, "symmetry": "B1g", "kinetic_energy_and_motion": "Er 98%"}, {"frequency_cm-1": 88, "symmetry": "Eg", "kinetic_energy_and_motion": "Er 97%"}, {"frequency_cm-1": 91, "symmetry": "Eg", "kinetic_energy_and_motion": "Er 95%"}, {"frequency_cm-1": 93, "symmetry": "A1g", "kinetic_energy_and_motion": "Er 95%"}, {"frequency_cm-1": 107, "symmetry": "B2g", "kinetic_energy_and_motion": "Er 99%"}, {"frequency_cm-1": 110, "symmetry": "B2g", "kinetic_energy_and_motion": "Er 99%"}, {"frequency_cm-1": 204, "symmetry": "Eg", "kinetic_energy_and_motion": "Al 97%"}, {"frequency_cm-1": 215, "symmetry": "Eg", "kinetic_energy_and_motion": "Al 95%"}, {"frequency_cm-1": 226, "symmetry": "B1g", "kinetic_energy_and_motion": "Al 97%"}, {"frequency_cm-1": 233, "symmetry": "Eg", "kinetic_energy_and_motion": "Al 97%"}, {"frequency_cm-1": 235, "symmetry": "B2g", "kinetic_energy_and_motion": "Al 99%"}, {"frequency_cm-1": 245, "symmetry": "A1g", "kinetic_energy_and_motion": "Al 90%"}, {"frequency_cm-1": 301, "symmetry": "A1g", "kinetic_energy_and_motion": "Al 95%"}, {"frequency_cm-1": 314, "symmetry": "B2g", "kinetic_energy_and_motion": "Al 99%"}], "optical_modes_by_where_symmetry_allows_them": {"Raman": "4A1g + 4B1g + 5B2g + 7Eg", "infrared": "4A2u + 8Eu", "neither Raman nor infrared": "2A1u + 3A2g + 4B1u + B2u"}}, "ground_state": {"method": "r²SCAN", "program": "our DFT code", "energy_above_hull_meV_per_atom": 12, "magnetic_order_without_4f_moments": "antiferromagnetic"}, "notes_on_the_results": {"notes": ["The run for the vibrations, on its own k-mesh and smearing, lost the crystal's weak moments. The largest, on Er, went from 0.090 to 0.000 μB. So these frequencies aren't those of the crystal's own magnetic state, which may have others.", "In r²SCAN the crystal has no gap, so any laser would be in resonance.", "A separate calculation of its harmonic spectrum, by frozen waves, found no imaginary mode at its own wavevectors.", "The remaining notes are on the crystal's structure and ground state.", "Learned potentials relaxed some other structures of this formula and put them higher, and DFT didn't calculate them, so one may still be lower.", "Only some starts reach its moments, and DFT often gives such a metal moments that the real one lacks, so this one's may not be real. In the real crystal, ordered 4f spins can induce such weak moments, and set their order."]}, "run_times": {"this_property": ["Our DFT code, r²SCAN finite-difference Γ-point phonons with their ground state (20 atoms, 180 k-points, spin-polarised): 2.1 h on 16 vCPUs (Intel Xeon)."]}}